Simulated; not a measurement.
{"formula": "Ca2N", "space_group": "R-3m", "property": "the elastic constants, and the bulk, shear and Young's moduli", "method": {"name": "small strains, starting from the crystal as relaxed in vdW-DF2", "program": "VASP 6.6.1", "run_in": "vdW-DF2", "as_run": ["VASP strained the relaxed crystal, in vdW-DF2."], "by_quantity": ["bulk modulus: vdW-DF2, Hill's mean"], "in_general": "The cell is strained slightly along each independent direction, its atoms are relaxed, and the elastic constants are read from the stresses, in the ground state's own method and magnetic order. The moduli are Hill's means for a dense polycrystal at 0 K. They say how a perfect crystal gives at first, and nothing of when it yields or breaks. Our DFT code, VASP or ABINIT gives the forces and stresses, and our own scripts fit the constants to them. Outside our DFT code they also relax the atoms, and they correct VASP's stress for its cutoff."}, "notes": ["VASP strained the relaxed crystal, in vdW-DF2."], "caution": "Some of these results are doubtful; see the notes after them.", "values": {"bulk_modulus_in_GPa": 34, "shear_modulus_in_GPa": 15, "Young's_modulus_in_GPa": 39}, "structure": {"cell": {"a": 3.64, "c": 19.162}, "sites": [["Ca", "6c", 0, 0, 0.2674], ["N", "3a", 0, 0, 0]], "relaxed_in": "vdW-DF2", "starting_structure": "a measured one from the Crystallography Open Database"}, "notes_on_the_results": {"notes": ["Elastic constants in GPa (atoms relaxed under strains of about 2%, x along a and y in the plane of a and b): C₁₁ = 99.3, C₁₂ = 27.5, C₁₃ = 6.1, C₃₃ = 53.1, C₄₄ = 3.4, C₁₄ = −1.3.", "A polycrystal, by Hill's mean: bulk modulus 34.4 GPa, shear modulus 15.0 GPa, Young's modulus 39.3 GPa, Poisson's ratio 0.31. The crystal is so anisotropic that the mean is only a rough guide, since Reuss's and Voigt's bounds put the shear modulus between 7.3 and 22.7 GPa."]}, "run_times": {"this_calculation": ["The learned potential PET-OMat, finite-difference Hessian to precondition DFT's relaxation, 4 runs (3 atoms): 11 to 13 s each on 4 vCPUs (Intel Xeon), summing to 48 s.", "VASP, vdW-DF2 relaxation in a fixed cell for the elastic constants, 4 runs (3 atoms, 20×20×20 k-mesh): from 29 min (3 steps) to 43 min (4 steps) on 16 vCPUs (Intel Xeon), summing to 2.2 h.", "Together these used 35 vCPU-hours."]}}